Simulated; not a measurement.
{"material": "amorphous SiO₂/largely crystalline HfO₂ with an oxide layer of 75% Be and 25% Li", "family": "dipole layers between amorphous silica and largely crystalline hafnia", "design": {"dopant": "Li", "codopant": "Be", "share": 75}, "added_cations_1e14_per_cm2": {"Be": 5.44, "Li": 1.81}, "method": "Learned potentials made this structure. NEP89 quenched the two films, and PET-MAD relaxed them, and then, with every mass set to 25 u, melted the middle of the stack at 5000 K, held it at 3200 K for 4.5 ps, cooled it to 1400 K in 9 ps and then to 100 K, and relaxed it. r²SCAN at 500 eV (PAW, Γ point, dipole correction) then relaxed it for up to 12 steps, towards 0.12 eV/Å. Atoms tagged 0 stayed where the potentials put them, and those tagged 2 moved as one body. The undoped stacks' and crystalline oxides' values were calculated beforehand in the DFT code, with the same PAW files. A threshold shift is the vacuum step of a blank, which is the same stack with a layer of HfO₂, less this stack's.", "check_against_measurements": "This method missed its check: for six elements, differences between mean shifts were 0.32 V off, where 0.25 was allowed and predicting no change gives 0.44. That supports a large change's direction, and not its size. The other quantities are unchecked. No measured shift was compared for Be. No measured shift was compared for Li.", "limits": "There is no silicon channel, gate metal or fixed charge, and the layer was put at the interface by hand. The potentials have no explicit long-range electrostatics. PET-MAD's energies favour large dipoles more than r²SCAN's do, so it probably exaggerates differences between layers. The slab's free faces can set its gap. The melt's height is fixed by an assumed volume for each oxide, which the added thickness mostly repeats.", "note": "This is one small glass. Its step scatters from glass to glass by 0.6 to 1.2 V, depending on the layer, so only the mean of many is a prediction. A state's shares are as the DFT code divides it among the atoms, and another division would give other shares.", "zero_of_the_shifts": "The blank only adds HfO₂ to HfO₂, which should shift nothing, yet its vacuum step lies 0.26 ± 0.05 V from that of the stack with no layer, for an unknown cause. So the zero of these shifts is unsure by about that much, and those from the blank were mostly more negative than the measured ones. This layer's mean shift is negative from the blank and positive from the stack with no layer, so the calculation doesn't show which way it moves a threshold.", "threshold_shift_of_all_cells_V": {"mean": -0.21, "standard_error": 0.079, "cells": 128, "mean_from_the_stack_with_no_layer": 0.055}, "r2SCAN": {"vacuum_step_hafnia_less_silica_eV": -1.061, "slab_gap_eV": 4.382, "highest_filled_state_shares": {"O": 0.95, "Si": 0.01, "Hf": 0.03, "Li": 0.0, "Be": 0.01}, "lowest_empty_state_shares": {"O": 0.4, "Si": 0.0, "Hf": 0.6, "Li": 0.0, "Be": 0.0}, "threshold_shift_V": 0.327, "largest_force_left_eV_per_angstrom": 0.059, "dopants": {"Be": {"effective_coordination_number": 3.24, "oxygen_bond_angstrom": 1.592, "share_of_its_oxygens_on_Si": 0.57, "share_of_its_oxygens_on_Hf": 0.57}, "Li": {"effective_coordination_number": 3.12, "oxygen_bond_angstrom": 1.945, "share_of_its_oxygens_on_Si": 1.0, "share_of_its_oxygens_on_Hf": 0.43}}, "Si_O_Si_bridges": 39, "oxygens_on_one_Si": 18, "O_O_bonds": 0}, "structure_from_the_learned_potentials": {"cell_angstrom": [10.5, 10.5, 28.0], "elements": "O O Si O O O O O O O Si O O O Si Si O O Si Si O O Si Si O O Si O Si Si O Si Si Si Si Si O Si Si O Si O Si O O O O O Si O O O O O O Si O O O O O O O Si O O Si O O O O O O Hf Hf Hf O O O Hf O O O O O Hf O O O Hf Hf Hf O O O Hf O O O O O Hf O O O O O O O Hf O O O O Hf O Hf O O Hf Hf O O O Hf O O O O O Hf O Hf Hf Hf Hf O Hf O O O Hf O Hf Li Be O Be Be O Be O O O Li O Be Be O", "tags": "101000101101001011110110100000111000111111111010111100001000001000010111221122212111221111121222212112122121221211111212211122222221111211122221111111111111111", "positions_angstrom": [[8.422, 8.812, 10.296], [10.096, 2.97, 6.335], [3.29, 7.314, 12.731], [10.276, 7.886, 8.458], [8.275, 9.634, 7.815], [0.673, 5.413, 7.577], [6.699, 3.133, 10.704], [6.567, 9.819, 5.67], [1.527, 6.143, 9.877], [9.682, 9.835, 12.394], [7.968, 6.648, 6.684], [4.257, 4.079, 18.672], [10.433, 0.871, 7.88], [6.603, 4.826, 8.676], [4.835, 2.769, 15.424], [10.237, 1.318, 6.325], [1.945, 5.754, 17.196], [8.857, 9.382, 14.883], [7.652, 2.201, 11.637], [1.938, 4.988, 10.949], [8.426, 7.992, 5.828], [1.266, 2.449, 16.436], [1.052, 0.99, 15.665], [3.906, 7.888, 8.234], [4.869, 7.129, 12.657], [9.047, 0.356, 5.701], [1.273, 0.52, 8.711], [5.052, 3.951, 6.854], [8.095, 9.594, 6.202], [8.754, 8.41, 8.767], [3.742, 3.985, 15.373], [2.943, 9.648, 10.606], [3.184, 2.217, 10.019], [2.573, 0.771, 6.171], [4.541, 2.48, 7.305], [5.128, 10.182, 6.335], [2.82, 8.706, 11.946], [10.171, 9.747, 13.942], [8.226, 9.668, 11.694], [7.518, 0.608, 11.363], [6.94, 4.705, 10.267], [3.488, 0.735, 10.777], [9.727, 5.38, 15.035], [2.984, 3.702, 10.739], [2.558, 5.872, 12.188], [2.347, 10.496, 7.606], [8.529, 5.031, 10.544], [4.578, 6.407, 8.085], [9.65, 3.872, 10.375], [0.51, 4.258, 11.163], [6.154, 5.702, 11.22], [9.174, 2.554, 11.189], [7.896, 7.128, 8.253], [5.435, 1.147, 7.017], [3.135, 2.264, 6.509], [9.962, 4.317, 7.297], [7.265, 2.503, 13.207], [4.354, 2.448, 8.912], [2.32, 7.533, 7.995], [6.473, 6.124, 6.327], [8.878, 5.3, 6.574], [1.109, 0.936, 5.49], [3.954, 8.718, 9.668], [0.96, 6.769, 8.471], [9.624, 3.639, 8.744], [4.681, 8.892, 7.22], [5.628, 5.337, 7.478], [1.731, 1.953, 9.329], [3.78, 10.468, 5.411], [7.224, 8.89, 12.677], [0.2, 0.805, 14.286], [1.458, 9.898, 9.898], [5.668, 5.653, 20.578], [6.922, 2.151, 22.16], [8.173, 3.94, 17.061], [5.612, 2.196, 18.49], [8.391, 5.655, 20.765], [5.668, 2.152, 20.578], [5.63, 0.402, 22.534], [1.498, 7.442, 15.663], [5.629, 7.408, 22.534], [9.663, 0.352, 19.014], [2.512, 0.338, 15.625], [4.283, 2.071, 16.89], [0.376, 3.904, 22.526], [9.507, 7.403, 21.053], [1.745, 0.491, 18.524], [0.798, 5.567, 14.761], [8.761, 4.075, 14.862], [3.275, 10.308, 17.371], [8.253, 0.406, 16.361], [6.925, 9.15, 22.16], [4.558, 0.36, 18.964], [3.143, 2.154, 20.774], [5.671, 9.148, 20.576], [9.505, 3.903, 21.052], [0.376, 0.403, 22.527], [6.448, 3.143, 15.734], [8.392, 9.152, 20.766], [1.475, 3.676, 18.685], [10.309, 7.964, 16.68], [4.255, 7.406, 21.064], [7.127, 7.31, 18.371], [8.072, 7.402, 22.583], [2.817, 3.904, 22.586], [8.054, 9.262, 17.443], [5.629, 3.906, 22.535], [8.927, 6.694, 14.642], [8.07, 3.903, 22.578], [1.667, 9.152, 22.159], [6.761, 3.882, 18.469], [0.375, 7.403, 22.527], [7.141, 5.658, 16.538], [9.063, 2.165, 16.974], [5.69, 5.9, 18.266], [4.677, 7.49, 18.991], [0.245, 1.975, 18.347], [0.418, 5.647, 20.57], [4.972, 9.197, 16.914], [1.669, 5.651, 22.158], [6.924, 5.653, 22.159], [10.076, 7.355, 19.006], [0.008, 0.187, 16.694], [0.836, 8.718, 14.276], [9.506, 0.404, 21.054], [3.14, 9.156, 20.774], [2.816, 0.404, 22.589], [3.141, 5.655, 20.772], [0.415, 2.151, 20.572], [8.072, 0.402, 22.581], [4.256, 0.404, 21.065], [6.834, 0.811, 17.858], [8.322, 7.466, 16.43], [0.311, 9.227, 18.303], [6.187, 9.141, 18.534], [4.257, 3.906, 21.062], [9.516, 3.924, 18.838], [2.809, 3.913, 17.234], [4.91, 6.476, 16.398], [0.417, 9.149, 20.572], [8.388, 2.152, 20.765], [1.669, 2.153, 22.158], [2.815, 7.404, 22.587], [0.367, 5.502, 18.487], [6.148, 7.768, 11.466], [5.287, 7.948, 16.052], [9.653, 5.417, 16.78], [6.337, 1.429, 14.005], [7.228, 3.855, 14.253], [6.282, 5.162, 14.0], [5.775, 5.85, 12.709], [6.622, 7.98, 15.25], [2.964, 7.219, 14.315], [2.128, 8.644, 17.348], [2.588, 5.09, 14.152], [6.943, 0.277, 14.814], [7.256, 9.185, 14.26], [6.111, 5.984, 15.353], [4.873, 1.829, 14.161]]}, "structure_after_r2SCAN": {"cell_angstrom": [10.5, 10.5, 28.0], "elements": "O O Si O O O O O O O Si O O O Si Si O O Si Si O O Si Si O O Si O Si Si O Si Si Si Si Si O Si Si O Si O Si O O O O O Si O O O O O O Si O O O O O O O Si O O Si O O O O O O Hf Hf Hf O O O Hf O O O O O Hf O O O Hf Hf Hf O O O Hf O O O O O Hf O O O O O O O Hf O O O O Hf O Hf O O Hf Hf O O O Hf O O O O O Hf O Hf Hf Hf Hf O Hf O O O Hf O Hf Li Be O Be Be O Be O O O Li O Be Be O", "tags": "101000101101001011110110100000111000111111111010111100001000001000010111221122212111221111121222212112122121221211111212211122222221111211122221111111111111111", "positions_angstrom": [[8.244, 8.756, 10.233], [10.096, 2.97, 6.335], [3.11, 7.33, 12.689], [10.276, 7.886, 8.458], [8.275, 9.634, 7.815], [0.673, 5.413, 7.577], [6.566, 3.229, 10.666], [6.567, 9.819, 5.67], [1.478, 6.125, 9.872], [9.379, 9.907, 12.173], [7.968, 6.648, 6.684], [3.824, 4.035, 18.387], [10.433, 0.871, 7.88], [6.603, 4.826, 8.676], [4.42, 2.73, 15.145], [10.237, 1.318, 6.325], [1.533, 5.734, 16.908], [8.493, 9.458, 14.613], [7.472, 2.19, 11.505], [1.865, 4.954, 10.925], [8.426, 7.992, 5.828], [0.884, 2.447, 16.151], [0.689, 0.987, 15.399], [3.906, 7.888, 8.234], [4.678, 7.118, 12.603], [9.047, 0.356, 5.701], [1.273, 0.52, 8.711], [5.052, 3.951, 6.854], [8.095, 9.594, 6.202], [8.754, 8.41, 8.767], [3.342, 3.959, 15.093], [2.908, 9.662, 10.586], [3.174, 2.221, 10.009], [2.573, 0.771, 6.171], [4.541, 2.48, 7.305], [5.128, 10.182, 6.335], [2.704, 8.721, 11.9], [9.836, 9.78, 13.711], [7.927, 9.718, 11.508], [7.285, 0.649, 11.054], [6.898, 4.777, 10.257], [3.468, 0.736, 10.759], [9.33, 5.364, 14.739], [2.949, 3.709, 10.72], [2.413, 5.864, 12.174], [2.347, 10.496, 7.606], [8.488, 5.038, 10.558], [4.578, 6.407, 8.085], [9.576, 3.85, 10.372], [0.453, 4.198, 11.145], [6.086, 5.828, 11.122], [9.022, 2.549, 11.163], [7.896, 7.128, 8.253], [5.435, 1.147, 7.017], [3.135, 2.264, 6.509], [9.962, 4.317, 7.297], [6.989, 2.384, 13.06], [4.354, 2.448, 8.912], [2.32, 7.533, 7.995], [6.473, 6.124, 6.327], [8.878, 5.3, 6.574], [1.109, 0.936, 5.49], [3.94, 8.714, 9.673], [0.96, 6.769, 8.471], [9.624, 3.639, 8.744], [4.681, 8.892, 7.22], [5.628, 5.337, 7.478], [1.731, 1.959, 9.305], [3.78, 10.468, 5.411], [6.859, 9.01, 12.467], [-0.116, 0.83, 14.008], [1.429, 9.896, 9.881], [5.188, 5.638, 20.263], [6.443, 2.136, 21.844], [7.783, 3.92, 16.823], [5.19, 2.179, 18.177], [7.911, 5.64, 20.45], [5.189, 2.137, 20.262], [5.151, 0.387, 22.219], [1.081, 7.429, 15.417], [5.149, 7.393, 22.219], [9.2, 0.366, 18.699], [2.128, 0.291, 15.376], [3.85, 2.037, 16.594], [-0.104, 3.889, 22.211], [9.027, 7.388, 20.737], [1.305, 0.487, 18.247], [0.405, 5.573, 14.465], [8.396, 4.037, 14.587], [2.831, 10.234, 17.128], [7.859, 0.387, 16.13], [6.445, 9.135, 21.844], [4.115, 0.342, 18.66], [2.663, 2.139, 20.459], [5.191, 9.133, 20.261], [9.026, 3.888, 20.736], [-0.103, 0.388, 22.212], [6.028, 3.08, 15.527], [7.913, 9.137, 20.451], [1.038, 3.675, 18.393], [9.874, 7.936, 16.366], [3.775, 7.391, 20.749], [6.658, 7.312, 18.072], [7.592, 7.386, 22.267], [2.338, 3.888, 22.271], [7.736, 9.23, 17.215], [5.15, 3.891, 22.22], [8.512, 6.67, 14.358], [7.59, 3.888, 22.263], [1.188, 9.137, 21.844], [6.343, 3.845, 18.211], [-0.104, 7.388, 22.212], [6.745, 5.606, 16.283], [8.658, 2.153, 16.681], [5.244, 5.885, 18.014], [4.186, 7.439, 18.687], [-0.161, 1.952, 18.064], [-0.061, 5.632, 20.255], [4.522, 9.122, 16.635], [1.189, 5.636, 21.843], [6.444, 5.638, 21.844], [9.583, 7.326, 18.69], [-0.385, 0.186, 16.398], [0.464, 8.704, 14.011], [9.026, 0.389, 20.738], [2.661, 9.141, 20.458], [2.337, 0.389, 22.274], [2.661, 5.64, 20.457], [-0.064, 2.136, 20.257], [7.592, 0.387, 22.266], [3.777, 0.389, 20.75], [6.406, 0.74, 17.613], [7.877, 7.437, 16.142], [-0.198, 9.199, 17.995], [5.768, 9.149, 18.227], [3.777, 3.891, 20.747], [9.075, 3.941, 18.548], [2.38, 3.887, 16.952], [4.525, 6.403, 16.1], [-0.062, 9.134, 20.256], [7.909, 2.138, 20.45], [1.19, 2.138, 21.843], [2.335, 7.388, 22.272], [-0.057, 5.503, 18.179], [5.875, 7.792, 11.339], [4.869, 7.894, 15.721], [9.266, 5.385, 16.477], [5.948, 1.383, 13.778], [6.889, 3.753, 14.037], [5.911, 5.018, 13.796], [5.562, 5.852, 12.564], [6.26, 8.067, 15.025], [2.712, 7.322, 14.247], [1.647, 8.606, 17.125], [2.203, 5.037, 13.963], [6.49, 0.259, 14.642], [6.865, 9.247, 14.048], [5.643, 5.726, 15.166], [4.494, 1.834, 13.851]]}, "run_times": ["melt and quench of 2 cells with the learned potential PET-MAD, 64 runs (159 atoms): 2,230 to 5,603 s each on 4 vCPUs (AMD EPYC, Intel Xeon).", "r²SCAN relaxation, 128 runs (159 atoms): 107 to 1,411 s each on 16 vCPUs (AMD EPYC, Intel Xeon).", "HSE06 single point, 4 runs (159 atoms): 487 to 757 s each on 16 vCPUs (AMD EPYC, Intel Xeon)."]}